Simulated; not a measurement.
{"reaction": "Si(NMe2)3(dmae) → Si(NMe2)3 + dmae", "what": "Loss of dmae from tris(dimethylamino)(2-dimethylaminoethoxy)silane as a radical, in the gas", "ligands": {"NMe2": "dimethylamido", "dmae": "2-dimethylaminoethoxo"}, "about": "Each species is calculated as one uncharged molecule in vacuum, in its lowest form found, whatever its form in a real solid, liquid or vapour. Molecules are chosen to fill series, and some have never been made.", "series": ["Loss of dmae from M(NMe2)3(dmae) as a radical, in the gas", "Loss of X from Si(NMe2)3X as a radical, in the gas", "Loss of dmae from Si(dmae)Z3 as a radical, in the gas"], "method": {"program": "The DFT code, in Gaussian basis sets, with all electrons and scalar relativity (X2C).", "structures": "Shapes, conformers and spins were searched with the learned potential OrbMol-v2. The lowest few of each spin were then relaxed in PBE0-D3(BJ), which also gave the harmonic vibrations. That used x2c-TZVPPall on C and H, and the energies' basis on other atoms.", "energies": "Single points on those structures, each with a search for lower electronic states, in x2c-TZVPPall (quadruple zeta from K on) with added diffuse functions, and with no counterpoise correction. Open shells are unrestricted, and so is a singlet where that lowers it. Each species has the spin that is lowest in ωB97M-V, which is the main method. ωB97M(2) is a double hybrid.", "CCSD(T)": "On restricted Hartree–Fock orbitals, in x2c-TZVPPall, plus MP2's change on going to x2c-QZVPPall with added diffuse functions. Hf to Hg instead have cc-pwCVTZ-PP and cc-pwCVQZ-PP, with core potentials. The valence is correlated, with any shells just under it, and the rest is frozen. It isn't extrapolated to a complete basis.", "thermal_terms": "An ideal gas at 1 bar, of rigid rotors with PBE0-D3(BJ)'s unscaled harmonic vibrations. The entropy of modes under about 100 cm⁻¹ is damped by Grimme's formula. Only one conformer counts, so entropies and free energies of floppy molecules are rough. All the methods share these terms, and the spin–orbit shift.", "charges_and_bond_orders": "Intrinsic charges and spin populations come from the DFT code's own form of intrinsic atomic orbitals, and bond orders are Wiberg–Mayer indices in similar orbitals.", "spin_orbit_coupling": "Only degenerate radicals' first-order lowering is counted, from their PBE0 orbitals, or for a free atom from the DFT code's built-in PBE atom."}, "check_against_measurements": "This reaction counts as unchecked, as the check had too few cases like it. On 36 measured main-group bond enthalpies (nearly all to H, halogens or alkyls, and none of them to Ga or In), ωB97M-V is off by a mean of 10 kJ/mol (3.1%), and passes the marks that were set beforehand.", "check_of_the_search": "Of 139 random reactions that were searched again, with 2.5 times the effort and other random starts, 0 of 263 species and 2 of 32 saddles came out over 4 kJ/mol lower. The largest fall in a barrier was 41 kJ/mol (13%). The reaction enthalpies moved by a mean of 0.1 kJ/mol (0.04%). That leaves out 1 whose repeat hadn't ended.", "products_less_reactants": {"enthalpy_at_298_K_kJ_per_mol": {"ωB97M-V": 510.4, "PBE0-D3(BJ)": 463.9, "r²SCAN-D4": 442.8, "ωB97M(2)": 506.6, "CCSD(T)": 513.0}, "agreement": "The 5 values agree on its sign. They span 70 kJ/mol, or 14% of ωB97M-V's.", "its_parts_kJ_per_mol": {"ωB97M-V electronic energy": 525.3, "spin–orbit shift": 0.0, "PBE0-D3(BJ) zero-point energy": -17.6, "heating to 298 K": 2.7}, "PBE0-D3(BJ)_entropy_at_298_K_J_per_mol_K": 228, "ωB97M-V_Gibbs_energy_at_1_bar_kJ_per_mol": {"298 K": 443, "500 K": 395, "700 K": 347}, "D3(BJ)_dispersion's_part_of_PBE0's_value_kJ_per_mol": 27.0}, "the_broken_bond_in_PBE0-D3(BJ)": {"ligand": "dmae", "binds": "by 1 of its 2 possible donor atoms", "distances_Å": {"Si–O": 1.646, "Si–N": 3.882}, "sum_of_those_bonds'_orders": 0.73, "relaxed_force_constant_N_per_m": 433, "ligand's_intrinsic_charge_e": -0.45, "ligand's_Bader_charge_e": -0.83, "electronic_energy_to_part_the_unrelaxed_fragments_kJ_per_mol": 515, "their_relaxation_afterwards_kJ_per_mol": {"the rest": -5, "the ligand": -31}}, "ceilings_on_the_rate": {"method": "A rough ceiling, as no path was searched: the equilibrium constant, times the rate at which the two products would rejoin if every collision of hard spheres 5 Å across did so, and at most kT/h. A barrier to rejoining, a change of spin or the need to line up makes the real rate lower, perhaps by powers of ten. It's the forward rate alone, in the high-pressure limit, so a small molecule at a reactor's pressure can be far slower, and a surface far faster. The rates aren't checked against measurements, and an error of 10 kJ/mol changes one 8-fold at 300 °C. The methods share their entropies, whose error can be tenfold too, and isn't in the spread.", "200 °C": {"log10_of_the_rate_per_s": {"ωB97M-V": -34.6, "PBE0-D3(BJ)": -29.4, "r²SCAN-D4": -27.1, "ωB97M(2)": -34.1, "CCSD(T)": -34.9}, "spread_across_methods_in_powers_of_ten": 7.8, "in_ωB97M-V": {"set_by": "the products' parting", "ΔH_kJ_per_mol": 510, "log10_of_the_prefactor_of_exp(−ΔH/RT)_per_s": 21.7}}, "300 °C": {"log10_of_the_rate_per_s": {"ωB97M-V": -24.7, "PBE0-D3(BJ)": -20.5, "r²SCAN-D4": -18.5, "ωB97M(2)": -24.4, "CCSD(T)": -24.9}, "spread_across_methods_in_powers_of_ten": 6.4, "in_ωB97M-V": {"set_by": "the products' parting", "ΔH_kJ_per_mol": 509, "log10_of_the_prefactor_of_exp(−ΔH/RT)_per_s": 21.7}}, "400 °C": {"log10_of_the_rate_per_s": {"ωB97M-V": -17.8, "PBE0-D3(BJ)": -14.2, "r²SCAN-D4": -12.5, "ωB97M(2)": -17.5, "CCSD(T)": -18.0}, "spread_across_methods_in_powers_of_ten": 5.5, "in_ωB97M-V": {"set_by": "the products' parting", "ΔH_kJ_per_mol": 508, "log10_of_the_prefactor_of_exp(−ΔH/RT)_per_s": 21.6}}}, "species": [{"species": "Si(NMe2)3(dmae)", "name": "tris(dimethylamino)(2-dimethylaminoethoxy)silane", "formula": "C10H28N4OSi", "spin": "singlet", "starts_relaxed": {"by the learned potential": 40, "by DFT, until clearly higher": 3}, "in_PBE0-D3(BJ)": {"bonds_to_the_centre": [{"ligand": "NMe2", "count": 3, "distances_Å": {"Si–N": 1.713}, "bond_order": 0.83, "relaxed_force_constant_N_per_m": 428, "ligand's_intrinsic_charge_e": -0.37}, {"ligand": "dmae", "count": 1, "binds": "by 1 of its 2 possible donor atoms", "distances_Å": {"Si–O": 1.646, "Si–N": 3.882}, "sum_of_those_bonds'_orders": 0.73, "relaxed_force_constant_N_per_m": 433, "ligand's_intrinsic_charge_e": -0.45}], "angles_degrees": {"N–Si–N": [106, 111, 114], "N–Si–O": [103, 108, 115]}, "centre's_charge_e": {"intrinsic": 1.56, "Bader": 3.19}, "dipole_moment_D": 1.12, "highest_filled_level_eV": -5.89, "orbital_gap_eV": 5.63, "zero_point_energy_kJ_per_mol": 1036.1, "entropy_at_298_K_J_per_mol_K": 637, "strongest_harmonic_infrared_bands_[cm⁻¹,km/mol]": [[1029, 378], [1333, 157], [2934, 202], [2970, 358], [3012, 393]], "atoms_Å": "Si 0.000 0.000 0.000; C -2.724 -0.561 -0.145; N -1.652 0.396 -0.219; C -2.043 1.639 -0.835; H -3.550 -0.185 0.474; H -3.143 -0.786 -1.137; H -2.372 -1.496 0.291; H -2.392 1.494 -1.867; H -1.203 2.333 -0.854; H -2.862 2.112 -0.277; C -0.700 -1.059 2.471; N 0.035 -1.188 1.240; C 0.971 -2.281 1.249; H -0.039 -0.866 3.330; H -1.415 -0.238 2.404; H -1.260 -1.976 2.696; H 1.477 -2.354 0.287; H 0.461 -3.234 1.440; H 1.740 -2.164 2.027; C 0.106 -1.383 -2.372; N 0.781 -0.551 -1.413; C 2.200 -0.432 -1.636; H -0.969 -1.389 -2.187; H 0.459 -2.425 -2.342; H 0.266 -1.015 -3.393; H 2.658 0.169 -0.851; H 2.693 -1.416 -1.645; H 2.406 0.042 -2.605; O 0.804 1.391 0.358; C 1.095 1.879 1.639; C 2.259 1.165 2.301; N 3.435 1.055 1.469; C 4.446 0.251 2.107; C 3.956 2.333 1.050; H 0.229 1.803 2.309; H 1.314 2.945 1.535; H 2.475 1.696 3.250; H 1.950 0.151 2.566; H 4.828 0.701 3.042; H 4.039 -0.732 2.349; H 5.292 0.112 1.431; H 4.846 2.178 0.439; H 3.223 2.861 0.440; H 4.236 2.981 1.901"}}, {"species": "Si(NMe2)3", "name": "tris(dimethylamido)silicon", "formula": "C6H18N3Si", "spin": "doublet", "⟨S²⟩_in_ωB97M-V": 0.752, "starts_relaxed": {"by the learned potential": 32, "by DFT, until clearly higher": 1}, "in_PBE0-D3(BJ)": {"bonds_to_the_centre": [{"ligand": "NMe2", "count": 3, "distances_Å": {"Si–N": 1.728}, "bond_order": 0.89, "relaxed_force_constant_N_per_m": 370, "ligand's_intrinsic_charge_e": -0.33}], "angles_degrees": {"N–Si–N": [108, 110]}, "centre's_charge_e": {"intrinsic": 1.02, "Bader": 2.32}, "centre's_intrinsic_spin_population": 0.68, "dipole_moment_D": 0.96, "highest_filled_level_eV": -4.45, "orbital_gap_eV": 3.3, "zero_point_energy_kJ_per_mol": 650.1, "entropy_at_298_K_J_per_mol_K": 510, "strongest_harmonic_infrared_bands_[cm⁻¹,km/mol]": [[1016, 439], [1243, 182], [1325, 171], [2982, 630], [3016, 274]], "atoms_Å": "Si 0.000 0.000 0.000; C -2.294 -1.256 -1.024; N -1.234 -1.208 -0.052; C -1.082 -2.426 0.703; H -3.261 -1.434 -0.537; H -2.355 -0.309 -1.560; H -2.146 -2.060 -1.758; H -0.238 -2.343 1.391; H -0.901 -3.293 0.054; H -1.980 -2.638 1.297; C 0.064 0.941 -2.590; N -0.280 1.191 -1.214; C -0.769 2.521 -0.964; H -0.813 1.019 -3.247; H 0.477 -0.064 -2.700; H 0.816 1.653 -2.955; H -0.973 2.652 0.098; H -1.700 2.715 -1.516; H -0.042 3.284 -1.272; C 1.098 1.516 2.009; N -0.021 0.727 1.562; C -1.047 0.552 2.556; H 1.855 1.578 1.225; H 1.572 1.080 2.899; H 0.791 2.539 2.265; H -0.662 0.051 3.454; H -1.862 -0.047 2.151; H -1.459 1.520 2.874"}}, {"species": "dmae", "name": "2-dimethylaminoethoxyl radical", "formula": "C4H10NO", "smiles": "CN(C)CC[O]", "spin": "doublet", "⟨S²⟩_in_ωB97M-V": 0.758}], "run_times": ["search over shapes, conformers and spins, with the learned potential OrbMol-v2, 3 runs (16 to 44 atoms): 62 to 607 s each on 4 vCPUs (AMD EPYC).", "PBE0-D3(BJ) relaxations and vibrations, in the DFT code, 2 runs (28 to 44 atoms): 95 to 350 s each on 16 vCPUs (AMD EPYC).", "single points in four functionals, with PBE0's charges and bond orders, in the DFT code, 2 runs (28 to 44 atoms): 55 to 371 s each on 16 vCPUs (AMD EPYC).", "PBE0-D3(BJ) relaxations and vibrations, in the DFT code (16 atoms): 90 s on 4 vCPUs (AMD EPYC).", "single points in four functionals, with PBE0's charges and bond orders, in the DFT code (16 atoms): 119 s on 4 vCPUs (AMD EPYC).", "CCSD(T) in a triple-zeta basis, and MP2 in a quadruple-zeta one, in the DFT code, 2 runs (28 to 44 atoms): 60 to 171 s each on one H200.", "CCSD(T) in a triple-zeta basis, and MP2 in a quadruple-zeta one, in the DFT code (16 atoms): 837 s on 16 vCPUs (AMD EPYC).", "PBE0-D3(BJ) single points of the two unrelaxed fragments, in the DFT code (28 atoms): 15 s on 16 vCPUs (AMD EPYC)."]}